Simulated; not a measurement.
{"material": "amorphous Al₀.₆Si₀.₄O₁.₇ on InAlAs₂", "family": "amorphous insulators on silicon, germanium and other cubic channels", "design": {"channel": "InAlAs2", "host": "Al", "guest": "Si", "share": 0.4, "nitrogen": 0}, "what": "one periodic stack of amorphous Al₀.₆Si₀.₄O₁.₇ and InAlAs₂(001), with two interfaces", "formula": "Al60In24As40O114Si24", "method": "A stack is periodic, with two abrupt interfaces on InAlAs₂(001), and has no native oxide, interlayer, hydrogen or fixed charge. Both of the channel's faces end in Al and In. The insulator has just enough extra anions to take the electrons of the faces' cut bonds. The channel is an unstrained, ordered cell of eight atoms, and not a random alloy. The insulator was melted and quenched between the faces by the learned potential PET-MAD, with every mass set to 25 u, under restraints that keep the channel whole, its back bonds free of anions, the anions apart and the film unpolarised. Then r²SCAN relaxed it for up to about eight steps at one k-point, with the channel's inner planes held, and lined up the two sides by the potentials at their atoms. The insulator's edges are medians over 6 cells of the glass alone, which PET-MAD quenched and r²SCAN relaxed. They are from PBE0 with 1/ε∞ of exact exchange, in one snapshot of PET-MAD's zero-point and 300 K vibrations. The channel's edges are HSE06's at r²SCAN's lattice, with the valence edge raised as spin–orbit coupling raises r²SCAN's. The code is our DFT code, but for the channel's lattice and spin–orbit shift and the glass's ε∞, which are VASP's.", "check_against_measurements": {"summary": "This method failed its check, against internal photoemission from one group on 12 channels and photoemission from seven groups on silicon. Between channels, a change in the insulator's conduction edge over the channel's valence edge was 0.68 eV off (root mean square), where 0.5 was allowed and predicting no change gives 0.70. A change of insulator was 0.69 eV off for electrons, against 0.64, and 0.87 for holes, against 0.92. Without silica, both were about twice as far off as predicting no change. Against internal photoemission, the conduction edges of insulators other than silica lay 0.5 eV too low on silicon, on average, and 0.5 eV too high on germanium. Barriers for holes were 0.7 eV too high on average, and Al₂O₃'s and HfO₂'s on silicon 0.9 to 2.3 eV too high. Nine of the alloy channels weren't compared, SiGe among them. The channel's gap, which the barrier for electrons subtracts, is unchecked, as are the density, the permittivity and the bonds.", "properties": {}}, "caveats": ["The potential feels no long-range field, and it sets where the ions near the interface end up, and so the interface's dipole. Melting eight pairs again in r²SCAN moved their mean barriers by up to 0.7 eV, and the standard errors leave that out.", "A stack has a gap if r²SCAN gives it over 0.3 eV at its one k-point. The others are averaged in, and the mean is unsound if they are the majority.", "By our own rule, a cell is partly crystallised if its cations' strongest Bragg peak is over half a perfect crystal's. Glassy ones have 0.15 to 0.4 of it, and some lie between.", "The hybrid's gaps of these glasses can miss those of real films by about 2 eV either way. Silica's is 9.9 eV against a measured 8.9 (Afanas'ev and Stesmans, 2000)."], "against_photoemission": "This very pair wasn't compared. In the check's Al₂O₃ on InAlAs₂, the insulator's conduction edge over the channel's valence edge is 0.50 eV below one group's measured value, and the barrier for holes is 1.56 eV above what follows from that group's gap of the insulator. This design may miss by another amount.", "this_stack": {"electron_barrier_ev": 2.714, "hole_barrier_ev": 4.063, "r2scan_gap_at_one_k_point_ev": 1.515}, "mean_of_all_stacks": {"electron_barrier_ev": 2.585, "hole_barrier_ev": 4.193, "percent_with_a_gap": 100.0}, "partly_crystallised": false, "strongest_bragg_peak_of_the_cations": 0.148, "mean_atom_of_the_channel_faces": {"bonds_to_insulator_anions": 2.188, "bonds_to_insulator_cations": 0.25, "bonds_along_the_face": 0.0, "share_with_under_four_bonds": 0.062}, "largest_force_left_ev_angstrom": 0.026, "quench_ps": 13.8, "structure_from_learned_potential": {"lattice_angstrom": [[11.771, 0.0, 0.0], [0.0, 11.771, 0.0], [0.0, 0.0, 32.788]], "sites_fractional": [["Al", 0.0069, 0.0108, 0.4695], ["In", 0.3049, 0.2809, 0.4575], ["Al", 0.0173, 0.4913, 0.4562], ["In", 0.2194, 0.7265, 0.4405], ["Al", 0.5273, 0.0172, 0.4472], ["In", 0.7706, 0.2758, 0.4276], ["Al", 0.5156, 0.5009, 0.4409], ["In", 0.7235, 0.7164, 0.4299], ["As", 0.1291, 0.3609, 0.4098], ["As", 0.401, 0.1368, 0.4047], ["As", 0.1101, 0.895, 0.409], ["As", 0.3828, 0.6216, 0.4017], ["As", 0.6195, 0.3889, 0.3917], ["As", 0.9011, 0.1136, 0.4076], ["As", 0.6044, 0.8754, 0.4002], ["As", 0.9045, 0.6251, 0.4044], ["Al", 0.011, 0.2461, 0.3622], ["In", 0.2545, 0.0072, 0.3623], ["Al", 0.006, 0.7641, 0.3606], ["In", 0.2436, 0.4916, 0.3599], ["Al", 0.5012, 0.2521, 0.3557], ["In", 0.7561, 0.0035, 0.3599], ["Al", 0.4916, 0.7453, 0.357], ["In", 0.7666, 0.5169, 0.3548], ["As", 0.1142, 0.125, 0.3141], ["As", 0.3858, 0.375, 0.3141], ["As", 0.1142, 0.625, 0.3141], ["As", 0.3858, 0.875, 0.3141], ["As", 0.6142, 0.125, 0.3141], ["As", 0.8858, 0.375, 0.3141], ["As", 0.6142, 0.625, 0.3141], ["As", 0.8858, 0.875, 0.3141], ["Al", 0.0, 0.0, 0.2693], ["In", 0.25, 0.25, 0.2693], ["Al", 0.0, 0.5, 0.2693], ["In", 0.25, 0.75, 0.2693], ["Al", 0.5, 0.0, 0.2693], ["In", 0.75, 0.25, 0.2693], ["Al", 0.5, 0.5, 0.2693], ["In", 0.75, 0.75, 0.2693], ["As", 0.1142, 0.375, 0.2244], ["As", 0.3858, 0.125, 0.2244], ["As", 0.1142, 0.875, 0.2244], ["As", 0.3858, 0.625, 0.2244], ["As", 0.6142, 0.375, 0.2244], ["As", 0.8858, 0.125, 0.2244], ["As", 0.6142, 0.875, 0.2244], ["As", 0.8858, 0.625, 0.2244], ["Al", 0.0, 0.25, 0.1795], ["In", 0.25, 0.0, 0.1795], ["Al", 0.0, 0.75, 0.1795], ["In", 0.25, 0.5, 0.1795], ["Al", 0.5, 0.25, 0.1795], ["In", 0.75, 0.0, 0.1795], ["Al", 0.5, 0.75, 0.1795], ["In", 0.75, 0.5, 0.1795], ["As", 0.1142, 0.125, 0.1346], ["As", 0.3858, 0.375, 0.1346], ["As", 0.1142, 0.625, 0.1346], ["As", 0.3858, 0.875, 0.1346], ["As", 0.6142, 0.125, 0.1346], ["As", 0.8858, 0.375, 0.1346], ["As", 0.6142, 0.625, 0.1346], ["As", 0.8858, 0.875, 0.1346], ["Al", 0.0046, 0.9976, 0.0903], ["In", 0.2484, 0.2536, 0.0881], ["Al", 0.0017, 0.4974, 0.0879], ["In", 0.2537, 0.746, 0.0891], ["Al", 0.4985, 0.0013, 0.0936], ["In", 0.7593, 0.2509, 0.0849], ["Al", 0.4999, 0.4986, 0.091], ["In", 0.7521, 0.7488, 0.0899], ["As", 0.1015, 0.3622, 0.0425], ["As", 0.3969, 0.1229, 0.0464], ["As", 0.1106, 0.8698, 0.0473], ["As", 0.3974, 0.6203, 0.0439], ["As", 0.6102, 0.3805, 0.0457], ["As", 0.8951, 0.1125, 0.0414], ["As", 0.6016, 0.87, 0.0499], ["As", 0.8878, 0.6347, 0.0419], ["Al", 0.9292, 0.2559, 0.9843], ["In", 0.2759, 0.9711, 0.0107], ["Al", 0.0164, 0.7338, 0.9929], ["In", 0.2309, 0.5109, 0.0108], ["Al", 0.5315, 0.2313, 0.0022], ["In", 0.7311, 0.9989, 0.0089], ["Al", 0.4991, 0.7563, 0.9984], ["In", 0.7578, 0.4955, 0.0019], ["Si", 0.9056, 0.7285, 0.7898], ["Al", 0.7545, 0.8971, 0.8461], ["O", 0.6134, 0.3237, 0.6195], ["Al", 0.8498, 0.1386, 0.5815], ["Al", 0.2719, 0.1693, 0.8003], ["Si", 0.5114, 0.4147, 0.6094], ["O", 0.5714, 0.8004, 0.6043], ["Al", 0.3197, 0.8491, 0.9326], ["O", 0.5937, 0.9799, 0.6628], ["Al", 0.413, 0.4405, 0.5209], ["Si", 0.7277, 0.5535, 0.7784], ["Al", 0.893, 0.3758, 0.5796], ["O", 0.2145, 0.3045, 0.8123], ["O", 0.5987, 0.1087, 0.742], ["O", 0.4469, 0.2814, 0.965], ["O", 0.7988, 0.2012, 0.78], ["Si", 0.0393, 0.4171, 0.7507], ["O", 0.6541, 0.6468, 0.5431], ["Si", 0.1356, 0.3937, 0.833], ["O", 0.8257, 0.2723, 0.6099], ["O", 0.1696, 0.0981, 0.7716], ["O", 0.852, 0.3551, 0.0084], ["Al", 0.666, 0.0646, 0.6939], ["Si", 0.7282, 0.4191, 0.9023], ["Al", 0.8786, 0.6177, 0.9123], ["O", 0.4087, 0.8377, 0.8057], ["Si", 0.8231, 0.4959, 0.7006], ["O", 0.4982, 0.0253, 0.8482], ["Si", 0.091, 0.0874, 0.6229], ["Al", 0.8947, 0.8967, 0.72], ["O", 0.758, 0.4312, 0.8023], ["O", 0.0904, 0.3069, 0.7286], ["Al", 0.2308, 0.716, 0.5413], ["O", 0.3258, 0.1842, 0.5108], ["O", 0.9193, 0.2745, 0.5399], ["Si", 0.7099, 0.1873, 0.9369], ["Al", 0.7903, 0.5987, 0.5561], ["Al", 0.6642, 0.8008, 0.9248], ["Si", 0.3746, 0.3556, 0.6873], ["O", 0.5633, 0.54, 0.6104], ["O", 0.8375, 0.3631, 0.8755], ["O", 0.2696, 0.4223, 0.5051], ["O", 0.7989, 0.4525, 0.5463], ["O", 0.5435, 0.1542, 0.5304], ["O", 0.7231, 0.5444, 0.7291], ["O", 0.6739, 0.3198, 0.9301], ["Al", 0.3966, 0.864, 0.5228], ["O", 0.0792, 0.9561, 0.8836], ["O", 0.8193, 0.0381, 0.6186], ["Si", 0.3814, 0.0402, 0.874], ["Al", 0.6982, 0.297, 0.7932], ["Si", 0.1291, 0.2995, 0.6804], ["O", 0.2705, 0.6788, 0.7716], ["O", 0.6743, 0.1084, 0.9003], ["Si", 0.3058, 0.8218, 0.7748], ["Al", 0.3111, 0.9339, 0.6008], ["O", 0.0112, 0.4051, 0.8017], ["O", 0.9109, 0.6671, 0.5388], ["O", 0.2249, 0.9581, 0.95], ["Al", 0.538, 0.5809, 0.8397], ["Si", 0.9838, 0.0201, 0.8582], ["Si", 0.7237, 0.2954, 0.6461], ["O", 0.2844, 0.0915, 0.8465], ["O", 0.3422, 0.4576, 0.718], ["Si", 0.9008, 0.9351, 0.6277], ["Al", 0.1447, 0.633, 0.9394], ["O", 0.7176, 0.2747, 0.4928], ["O", 0.4252, 0.3005, 0.8854], ["O", 0.1744, 0.5242, 0.8344], ["O", 0.5893, 0.3248, 0.7604], ["O", 0.0376, 0.4516, 0.5085], ["O", 0.0247, 0.9788, 0.6414], ["O", 0.8052, 0.7476, 0.9135], ["Al", 0.6208, 0.1057, 0.8515], ["Al", 0.6196, 0.6679, 0.5997], ["Si", 0.0974, 0.984, 0.7744], ["O", 0.4582, 0.3836, 0.5656], ["Si", 0.4197, 0.0956, 0.5241], ["O", 0.8251, 0.7965, 0.82], ["Al", 0.5166, 0.3603, 0.8521], ["O", 0.7414, 0.9173, 0.9521], ["Si", 0.1565, 0.4357, 0.5325], ["Al", 0.0147, 0.5319, 0.6441], ["O", 0.1403, 0.3182, 0.5574], ["Al", 0.7353, 0.0753, 0.7692], ["O", 0.8585, 0.5942, 0.7904], ["O", 0.7788, 0.995, 0.7257], ["O", 0.604, 0.6088, 0.4662], ["O", 0.6481, 0.1505, 0.9804], ["O", 0.0785, 0.3585, 0.8767], ["O", 0.1542, 0.6698, 0.9922], ["O", 0.4907, 0.6944, 0.8668], ["O", 0.2115, 0.0421, 0.608], ["Si", 0.5075, 0.2214, 0.7474], ["O", 0.0668, 0.1249, 0.4943], ["O", 0.7623, 0.1047, 0.5407], ["Al", 0.9578, 0.8165, 0.5402], ["O", 0.9025, 0.8423, 0.5907], ["O", 0.2733, 0.6787, 0.687], ["Al", 0.8668, 0.8815, 0.9268], ["O", 0.4322, 0.9907, 0.4882], ["O", 0.99, 0.8595, 0.9565], ["O", 0.2464, 0.26, 0.933], ["O", 0.8696, 0.8448, 0.6655], ["O", 0.4001, 0.1023, 0.9178], ["O", 0.8805, 0.7678, 0.7439], ["O", 0.6275, 0.4675, 0.8735], ["Al", 0.1476, 0.3615, 0.9262], ["O", 0.0183, 0.306, 0.9449], ["O", 0.8787, 0.4079, 0.4581], ["O", 0.4636, 0.2595, 0.7024], ["O", 0.4597, 0.395, 0.472], ["O", 0.4411, 0.5872, 0.5208], ["Al", 0.8362, 0.3599, 0.5055], ["O", 0.7802, 0.5153, 0.9336], ["O", 0.3931, 0.998, 0.559], ["O", 0.077, 0.1955, 0.6533], ["O", 0.6327, 0.8595, 0.8754], ["O", 0.7068, 0.0166, 0.8181], ["O", 0.8668, 0.9531, 0.8787], ["O", 0.3882, 0.8374, 0.979], ["O", 0.978, 0.4869, 0.5936], ["O", 0.5217, 0.794, 0.5082], ["O", 0.7181, 0.1917, 0.6755], ["O", 0.9971, 0.9915, 0.8106], ["O", 0.6316, 0.6221, 0.8002], ["O", 0.7726, 0.65, 0.6071], ["Si", 0.6689, 0.1497, 0.5094], ["O", 0.0256, 0.6692, 0.6221], ["O", 0.3185, 0.8075, 0.5696], ["O", 0.9202, 0.5676, 0.8666], ["Al", 0.9469, 0.2677, 0.8973], ["O", 0.849, 0.1904, 0.9414], ["O", 0.0901, 0.4236, 0.6635], ["O", 0.1767, 0.5653, 0.5553], ["O", 0.1992, 0.7608, 0.9183], ["O", 0.3348, 0.8586, 0.7284], ["O", 0.1881, 0.8826, 0.7874], ["O", 0.1964, 0.4956, 0.9412], ["O", 0.0928, 0.7605, 0.5505], ["O", 0.918, 0.4408, 0.73], ["Si", 0.3787, 0.2393, 0.9253], ["Al", 0.4839, 0.8357, 0.8521], ["O", 0.5873, 0.724, 0.9589], ["O", 0.406, 0.1894, 0.7776], ["O", 0.1035, 0.6116, 0.4584], ["O", 0.4165, 0.4063, 0.6443], ["O", 0.6494, 0.0802, 0.4669], ["Al", 0.2676, 0.5796, 0.7266], ["O", 0.2619, 0.2816, 0.6771], ["O", 0.1269, 0.5288, 0.7499], ["Al", 0.0366, 0.6239, 0.5691], ["O", 0.0114, 0.1225, 0.5815], ["Al", 0.1473, 0.6226, 0.7967], ["O", 0.9948, 0.6433, 0.9443], ["Al", 0.0593, 0.2052, 0.538], ["Al", 0.8835, 0.7137, 0.6363], ["Si", 0.3605, 0.7855, 0.6875], ["O", 0.8956, 0.5889, 0.673], ["Al", 0.8867, 0.4705, 0.8303], ["O", 0.4606, 0.4667, 0.8237], ["Al", 0.5289, 0.8591, 0.6494], ["O", 0.4929, 0.7525, 0.6846], ["O", 0.9467, 0.9088, 0.5003], ["Si", 0.5501, 0.6625, 0.5099], ["O", 0.969, 0.1517, 0.8673], ["O", 0.0358, 0.7127, 0.802], ["Al", 0.1128, 0.8898, 0.9269], ["O", 0.6161, 0.2504, 0.8365], ["O", 0.3637, 0.8791, 0.6474], ["O", 0.2873, 0.7783, 0.4968], ["O", 0.775, 0.4098, 0.667], ["O", 0.0237, 0.9544, 0.7341], ["O", 0.3785, 0.8999, 0.8875]]}, "structure_after_r2scan": {"lattice_angstrom": [[11.771, 0.0, 0.0], [0.0, 11.771, 0.0], [0.0, 0.0, 32.788]], "sites_fractional": [["Al", 0.0011, 0.0081, 0.4694], ["In", 0.2994, 0.2769, 0.4578], ["Al", 0.0118, 0.4904, 0.4573], ["In", 0.2148, 0.7224, 0.4411], ["Al", 0.5228, 0.014, 0.4475], ["In", 0.7664, 0.2718, 0.4283], ["Al", 0.5103, 0.499, 0.4416], ["In", 0.7228, 0.7182, 0.4329], ["As", 0.1256, 0.3593, 0.4109], ["As", 0.3981, 0.1349, 0.4049], ["As", 0.1066, 0.8918, 0.4094], ["As", 0.3803, 0.6218, 0.4023], ["As", 0.6167, 0.3867, 0.393], ["As", 0.8985, 0.1122, 0.4077], ["As", 0.6018, 0.872, 0.401], ["As", 0.9002, 0.6248, 0.4054], ["Al", 0.0089, 0.2457, 0.3621], ["In", 0.252, 0.0045, 0.3625], ["Al", 0.0036, 0.762, 0.3607], ["In", 0.2424, 0.4897, 0.3605], ["Al", 0.4997, 0.2506, 0.356], ["In", 0.7531, 0.0008, 0.3602], ["Al", 0.4905, 0.7434, 0.3568], ["In", 0.7638, 0.5146, 0.3557], ["As", 0.1142, 0.125, 0.3141], ["As", 0.3858, 0.375, 0.3141], ["As", 0.1142, 0.625, 0.3141], ["As", 0.3858, 0.875, 0.3141], ["As", 0.6142, 0.125, 0.3141], ["As", 0.8858, 0.375, 0.3141], ["As", 0.6142, 0.625, 0.3141], ["As", 0.8858, 0.875, 0.3141], ["Al", 0.0, 0.0, 0.2693], ["In", 0.25, 0.25, 0.2693], ["Al", 0.0, 0.5, 0.2693], ["In", 0.25, 0.75, 0.2693], ["Al", 0.5, 0.0, 0.2693], ["In", 0.75, 0.25, 0.2693], ["Al", 0.5, 0.5, 0.2693], ["In", 0.75, 0.75, 0.2693], ["As", 0.1142, 0.375, 0.2244], ["As", 0.3858, 0.125, 0.2244], ["As", 0.1142, 0.875, 0.2244], ["As", 0.3858, 0.625, 0.2244], ["As", 0.6142, 0.375, 0.2244], ["As", 0.8858, 0.125, 0.2244], ["As", 0.6142, 0.875, 0.2244], ["As", 0.8858, 0.625, 0.2244], ["Al", 0.0, 0.25, 0.1795], ["In", 0.25, 0.0, 0.1795], ["Al", 0.0, 0.75, 0.1795], ["In", 0.25, 0.5, 0.1795], ["Al", 0.5, 0.25, 0.1795], ["In", 0.75, 0.0, 0.1795], ["Al", 0.5, 0.75, 0.1795], ["In", 0.75, 0.5, 0.1795], ["As", 0.1142, 0.125, 0.1346], ["As", 0.3858, 0.375, 0.1346], ["As", 0.1142, 0.625, 0.1346], ["As", 0.3858, 0.875, 0.1346], ["As", 0.6142, 0.125, 0.1346], ["As", 0.8858, 0.375, 0.1346], ["As", 0.6142, 0.625, 0.1346], ["As", 0.8858, 0.875, 0.1346], ["Al", 0.0038, 0.9977, 0.0901], ["In", 0.2467, 0.2552, 0.0882], ["Al", 0.0008, 0.4975, 0.0874], ["In", 0.2522, 0.7466, 0.0892], ["Al", 0.4981, 0.001, 0.0931], ["In", 0.7577, 0.2508, 0.0852], ["Al", 0.4987, 0.4991, 0.091], ["In", 0.7508, 0.7503, 0.0902], ["As", 0.0985, 0.3592, 0.0418], ["As", 0.3933, 0.1225, 0.0466], ["As", 0.1074, 0.8678, 0.0467], ["As", 0.3943, 0.6199, 0.0437], ["As", 0.6057, 0.3771, 0.0457], ["As", 0.8928, 0.1125, 0.041], ["As", 0.5992, 0.8679, 0.0496], ["As", 0.8844, 0.6347, 0.0418], ["Al", 0.9234, 0.2548, 0.9841], ["In", 0.2724, 0.9707, 0.0105], ["Al", 0.0126, 0.7316, 0.993], ["In", 0.2291, 0.5085, 0.0103], ["Al", 0.5256, 0.2294, 0.0021], ["In", 0.728, 0.9983, 0.0088], ["Al", 0.4948, 0.7556, 0.9984], ["In", 0.7517, 0.4947, 0.0025], ["Si", 0.8994, 0.7279, 0.7896], ["Al", 0.7479, 0.8965, 0.846], ["O", 0.6091, 0.3273, 0.6204], ["Al", 0.8433, 0.1369, 0.5815], ["Al", 0.2662, 0.1673, 0.8008], ["Si", 0.5044, 0.415, 0.6102], ["O", 0.5683, 0.7999, 0.6058], ["Al", 0.3138, 0.8465, 0.9328], ["O", 0.584, 0.9802, 0.6647], ["Al", 0.4057, 0.4386, 0.5213], ["Si", 0.7199, 0.5537, 0.7788], ["Al", 0.8885, 0.3729, 0.5796], ["O", 0.2062, 0.3015, 0.8121], ["O", 0.5944, 0.1084, 0.7427], ["O", 0.4393, 0.2798, 0.9654], ["O", 0.7928, 0.2012, 0.7805], ["Si", 0.0317, 0.4151, 0.7508], ["O", 0.6441, 0.6412, 0.5448], ["Si", 0.1277, 0.3914, 0.8327], ["O", 0.8203, 0.2706, 0.6104], ["O", 0.1661, 0.0949, 0.7715], ["O", 0.8484, 0.3564, 0.0073], ["Al", 0.6611, 0.0646, 0.6943], ["Si", 0.7208, 0.4183, 0.9023], ["Al", 0.8722, 0.6158, 0.9125], ["O", 0.4027, 0.8332, 0.8057], ["Si", 0.8167, 0.4971, 0.7012], ["O", 0.4923, 0.024, 0.8482], ["Si", 0.0836, 0.085, 0.6234], ["Al", 0.8896, 0.8956, 0.7196], ["O", 0.7509, 0.4308, 0.8022], ["O", 0.0791, 0.3026, 0.7291], ["Al", 0.2235, 0.7142, 0.5414], ["O", 0.3184, 0.1805, 0.5115], ["O", 0.9115, 0.27, 0.5403], ["Si", 0.703, 0.1869, 0.9367], ["Al", 0.7818, 0.5955, 0.5568], ["Al", 0.6591, 0.7997, 0.9248], ["Si", 0.3663, 0.351, 0.6874], ["O", 0.5502, 0.5424, 0.6137], ["O", 0.83, 0.3615, 0.8758], ["O", 0.2622, 0.4178, 0.5067], ["O", 0.7929, 0.4496, 0.547], ["O", 0.5368, 0.1521, 0.5305], ["O", 0.7158, 0.5459, 0.7293], ["O", 0.6667, 0.3196, 0.9304], ["Al", 0.3897, 0.862, 0.523], ["O", 0.0731, 0.9563, 0.884], ["O", 0.8125, 0.0371, 0.6192], ["Si", 0.3762, 0.0382, 0.8744], ["Al", 0.6915, 0.2967, 0.793], ["Si", 0.1199, 0.2966, 0.681], ["O", 0.2635, 0.6757, 0.7713], ["O", 0.6677, 0.1086, 0.8998], ["Si", 0.2992, 0.8184, 0.775], ["Al", 0.3049, 0.9319, 0.6011], ["O", 0.0038, 0.4035, 0.8018], ["O", 0.902, 0.665, 0.5396], ["O", 0.2196, 0.9563, 0.9498], ["Al", 0.5294, 0.5789, 0.8401], ["Si", 0.9774, 0.0186, 0.8582], ["Si", 0.7193, 0.2956, 0.6463], ["O", 0.2791, 0.0905, 0.8471], ["O", 0.3358, 0.4536, 0.7181], ["Si", 0.8935, 0.9336, 0.6277], ["Al", 0.1381, 0.6297, 0.9391], ["O", 0.7117, 0.2711, 0.4934], ["O", 0.4213, 0.2972, 0.8857], ["O", 0.1676, 0.5214, 0.8343], ["O", 0.5822, 0.3238, 0.7602], ["O", 0.0298, 0.4498, 0.5099], ["O", 0.0171, 0.9767, 0.6422], ["O", 0.7996, 0.7462, 0.9131], ["Al", 0.6142, 0.1054, 0.8511], ["Al", 0.6126, 0.666, 0.6009], ["Si", 0.0926, 0.9818, 0.7745], ["O", 0.4558, 0.3843, 0.5659], ["Si", 0.4136, 0.0926, 0.5243], ["O", 0.8199, 0.798, 0.8195], ["Al", 0.5091, 0.3588, 0.8517], ["O", 0.7365, 0.9158, 0.9519], ["Si", 0.1493, 0.4333, 0.5336], ["Al", 0.0082, 0.5305, 0.6447], ["O", 0.1304, 0.3163, 0.5589], ["Al", 0.7314, 0.0748, 0.7694], ["O", 0.8497, 0.595, 0.7913], ["O", 0.7749, 0.9957, 0.7258], ["O", 0.5975, 0.6062, 0.4677], ["O", 0.6421, 0.1491, 0.9802], ["O", 0.0712, 0.3559, 0.8764], ["O", 0.1494, 0.6658, 0.9919], ["O", 0.4816, 0.6914, 0.8678], ["O", 0.2046, 0.0393, 0.6091], ["Si", 0.5012, 0.2195, 0.7476], ["O", 0.0612, 0.1207, 0.4951], ["O", 0.7547, 0.1008, 0.5417], ["Al", 0.9505, 0.8141, 0.5399], ["O", 0.8963, 0.8401, 0.591], ["O", 0.2695, 0.675, 0.687], ["Al", 0.8618, 0.8794, 0.9267], ["O", 0.4268, 0.9882, 0.4886], ["O", 0.9847, 0.858, 0.9566], ["O", 0.2404, 0.2562, 0.9321], ["O", 0.8621, 0.8435, 0.6656], ["O", 0.3959, 0.0997, 0.9183], ["O", 0.8754, 0.7668, 0.7436], ["O", 0.6199, 0.466, 0.8733], ["Al", 0.1416, 0.3581, 0.9257], ["O", 0.0134, 0.3012, 0.9445], ["O", 0.8736, 0.4058, 0.4589], ["O", 0.4553, 0.2552, 0.7028], ["O", 0.452, 0.3937, 0.4724], ["O", 0.4316, 0.5858, 0.5217], ["Al", 0.8294, 0.3574, 0.5059], ["O", 0.7723, 0.5148, 0.9334], ["O", 0.3868, 0.9961, 0.5597], ["O", 0.0677, 0.193, 0.6539], ["O", 0.6264, 0.8563, 0.875], ["O", 0.701, 0.0162, 0.8181], ["O", 0.8608, 0.9514, 0.8784], ["O", 0.3831, 0.8365, 0.9792], ["O", 0.9713, 0.4844, 0.5947], ["O", 0.5155, 0.7914, 0.5096], ["O", 0.7118, 0.1918, 0.6758], ["O", 0.9922, 0.9902, 0.8105], ["O", 0.623, 0.6208, 0.8008], ["O", 0.7655, 0.6468, 0.6079], ["Si", 0.6628, 0.1461, 0.5098], ["O", 0.019, 0.6673, 0.6224], ["O", 0.3105, 0.8059, 0.5703], ["O", 0.9139, 0.5654, 0.8668], ["Al", 0.9393, 0.2657, 0.8975], ["O", 0.8418, 0.1899, 0.9413], ["O", 0.0829, 0.4223, 0.665], ["O", 0.1695, 0.5627, 0.5565], ["O", 0.1929, 0.7587, 0.9186], ["O", 0.3272, 0.8558, 0.7286], ["O", 0.1823, 0.8799, 0.788], ["O", 0.19, 0.4923, 0.9407], ["O", 0.0851, 0.7577, 0.5506], ["O", 0.9103, 0.4422, 0.7311], ["Si", 0.3732, 0.2367, 0.9254], ["Al", 0.477, 0.8321, 0.8524], ["O", 0.5824, 0.7227, 0.9588], ["O", 0.4006, 0.1876, 0.7782], ["O", 0.1011, 0.6083, 0.4618], ["O", 0.407, 0.3986, 0.644], ["O", 0.645, 0.075, 0.4678], ["Al", 0.2618, 0.5762, 0.7266], ["O", 0.2526, 0.2774, 0.6785], ["O", 0.1212, 0.5251, 0.7498], ["Al", 0.0291, 0.6214, 0.5691], ["O", 0.0047, 0.1198, 0.5821], ["Al", 0.1407, 0.6195, 0.7965], ["O", 0.9883, 0.6414, 0.9445], ["Al", 0.0525, 0.2024, 0.5383], ["Al", 0.8772, 0.713, 0.6361], ["Si", 0.355, 0.7829, 0.6878], ["O", 0.8894, 0.5894, 0.6737], ["Al", 0.8791, 0.4695, 0.8304], ["O", 0.4512, 0.4655, 0.8242], ["Al", 0.5229, 0.8586, 0.6503], ["O", 0.488, 0.7527, 0.686], ["O", 0.9396, 0.9059, 0.5], ["Si", 0.5418, 0.6594, 0.5108], ["O", 0.9608, 0.15, 0.8672], ["O", 0.0294, 0.7097, 0.8018], ["Al", 0.1072, 0.8882, 0.9268], ["O", 0.609, 0.2498, 0.836], ["O", 0.3579, 0.8764, 0.6478], ["O", 0.2804, 0.7779, 0.4973], ["O", 0.7718, 0.4084, 0.6679], ["O", 0.0193, 0.9514, 0.7341], ["O", 0.3731, 0.8982, 0.8877]]}, "definitions": "The barrier for holes is the channel's valence edge less the insulator's, and that for electrons is the insulator's conduction edge less the channel's. By our own rule, the glass's valence edge passes over one filled level for every 20 anions, which in oxides usually puts it 0.2 to 0.7 eV under the highest, and with nitrogen can put it further. Its conduction edge passes over up to as many empty levels that are spread over fewer than ten atoms.", "run_times": ["r²SCAN and HSE06 on the channel's crystal in our DFT code (8 atoms): 322 s on 16 vCPUs (Intel Xeon).", "melt, quench and vibrations of the glass with PET-MAD, 6 runs (116 atoms): 2,317 to 2,415 s each on 4 vCPUs (AMD EPYC).", "r²SCAN relaxation of the glass in our DFT code, 6 runs (116 atoms): 118 to 211 s each on 16 vCPUs (AMD EPYC, Intel Xeon).", "levels of the glass in our DFT code, once with HSE06 and twice with dielectric-dependent PBE0, 6 runs (116 atoms): 167 to 314 s each on 16 vCPUs (AMD EPYC, Intel Xeon).", "melt and quench of the insulator on the channel with PET-MAD, 10 runs (262 atoms): 750 to 1,568 s each on 16 vCPUs (AMD EPYC, Intel Xeon).", "r²SCAN relaxation of the stack in our DFT code, 10 runs (262 atoms): 195 to 377 s each on 16 vCPUs (AMD EPYC, Intel Xeon)."]}